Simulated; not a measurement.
{"formula": "CaLa2Pt4Ga3", "space_group": "P-4m2", "property": "electric field gradients and quadrupole couplings", "method": {"name": "r²SCAN", "program": "dft", "known_error": "In our tests on 74 crystals, 83 quadrupole couplings of various elements lay typically 10% from the measured ones, and within 25% four times in five, though small ones can be far off."}, "notes": ["Spin–orbit coupling is left out, which can move the gradients at and beside Pt. In our tests it moved some heavy elements' by next to nothing, and Bi's in Bi₂Se₃ by over half."], "caution": "Some of these results are doubtful; see the notes after them.", "structure": {"cell": {"a": 4.293, "c": 11.316}, "sites": [["Ca", "1a", 0, 0, 0], ["La", "2g", 0, 0.5, 0.2697], ["Pt", "1c", 0.5, 0.5, 0.5], ["Pt", "1d", 0, 0, 0.5], ["Pt", "2g", 0, 0.5, 0.8407], ["Ga", "1b", 0.5, 0.5, 0], ["Ga", "2g", 0, 0.5, 0.6185]], "relaxed_in": "r²SCAN", "starting_structure": "a calculated one from the Alexandria database"}, "values": {"sites": null}, "ground_state": {"method": "r²SCAN", "program": "dft", "energy_above_hull_meV_per_atom": 91, "magnetic_order": "none"}, "notes_on_the_results": {"notes": ["The gradients are for atoms at rest. Vzz is the tensor's principal value of largest size, in 10²¹ V/m², and η its asymmetry. A site's number counts its element's sites in the structure's order. None is given as a value, since a gradient at Pt didn't settle.", "At Pt1, Vzz = +6.51 along c and η = 0.", "The gradient at Pt2 didn't settle, since its Vzz of about +0.90 changes by 0.25 on a coarser mesh of k-points.", "At Pt3, Vzz = +40.5 at right angles to c and η = 0.42.", "By Löwdin's projections, Pt1's d orbitals hold 8.99 electrons, and dxy + dx²−y² − (dxz + dyz)/2 − dz² is −0.04, with z along the axis of Vzz; Pt3's d orbitals hold 9.06 electrons, and dxy + dx²−y² − (dxz + dyz)/2 − dz² is −0.05, with z along the axis of Vzz. These counts move charge from anions to cations, so they compare only between sites with like neighbours, and to about 0.03 electron. A positive imbalance makes Vzz more positive, but uneven p orbitals, which aren't counted, often outweigh it.", "Vzz at other sites: Ca +2.09, La −6.39 (with η = 0.90, so of unsure sign), Ga1 −1.62, Ga2 −2.92.", "At another element's site that isn't called unsure, a coarser mesh of k-points may change the gradient by up to a quarter, or by 0.04 × 10²¹ V/m² where it is small."]}, "run_times": {"this_property": ["r²SCAN single point with electric field gradients, 2 runs (10 atoms, 800 eV cutoff): 50 s (968 k-points) and 2.5 min (1,960 k-points) on 16 vCPUs.", "r²SCAN single point (10 atoms, 384 k-points): 65 s on 4 vCPUs (Intel Xeon).", "Together these used 58 vCPU-minutes."]}}